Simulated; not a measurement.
{"formula": "Sr2CaBiN", "space_group": "P4/mmm", "property": "electric field gradients and quadrupole couplings", "method": {"name": "r²SCAN+rVV10", "program": "dft", "known_error": "In our tests on 74 crystals, 83 quadrupole couplings of various elements lay typically 10% from the measured ones, and within 25% four times in five, though small ones can be far off."}, "notes": ["The gradients are for atoms at rest. Vzz is the tensor's principal value of largest size. A coupling is the size of eQVzz/h, for the isotope's tabulated quadrupole moment Q (Stone, IAEA, INDC(NDS)-0833, 2021, and for Bi arXiv:2503.19488). The gradients are calculated with harder PAW data than usual, which can change the gradients at elements other than Bi by about a tenth.", "Spin–orbit coupling is left out, which can move the gradients at and beside Bi. In our tests it moved some heavy elements' by next to nothing, and Bi's in Bi₂Se₃ by over half.", "The remaining notes are on the crystal's structure and ground state.", "The ground state's two gaps alone don't show whether spin–orbit coupling has inverted the bands.", "Without spin–orbit coupling, the gap in r²SCAN+rVV10 of a compound of Pb, Bi or Po can be far wider than the real one, as it is in PbTe and Bi₂Te₃.", "With spin–orbit coupling a gap in r²SCAN+rVV10 is usually too narrow, unless the bands are inverted, so it needn't be nearer the real one than the gap without."], "values": {"sites": {"Sr": {"Vzz_1e21_V_per_m2": -18.3, "asymmetry": 0.03, "isotope": "87Sr", "quadrupole_coupling_size_MHz": 135, "highest_NQR_line_MHz": 22.5}, "Ca": {"Vzz_1e21_V_per_m2": -10.3, "asymmetry": 0.0, "isotope": "43Ca", "quadrupole_coupling_size_MHz": 10.2, "highest_NQR_line_MHz": 2.18}, "Bi": {"Vzz_1e21_V_per_m2": -20.0, "asymmetry": 0.0, "Vzz_axis": "along c", "isotope": "209Bi", "quadrupole_coupling_size_MHz": 204, "highest_NQR_line_MHz": 34.0}, "N": {"Vzz_1e21_V_per_m2": 0.67, "asymmetry": 0.0, "isotope": "14N", "quadrupole_coupling_size_MHz": 0.329, "highest_NQR_line_MHz": 0.247}}}, "structure": {"cell": {"a": 5.196, "c": 4.903}, "sites": [["Sr", "2e", 0, 0.5, 0.5], ["Ca", "1a", 0, 0, 0], ["Bi", "1c", 0.5, 0.5, 0], ["N", "1b", 0, 0, 0.5]], "relaxed_in": "r²SCAN+rVV10", "starting_structure": "a calculated one from the Alexandria database"}, "ground_state": {"method": "r²SCAN+rVV10", "program": "dft", "energy_above_hull_meV_per_atom": 16, "magnetic_order": "none"}, "notes_on_the_results": {"notes": ["By Löwdin's projections, Bi's p orbital along the axis of Vzz holds 1.34 electrons, and the two across it 1.31 each on average. These counts move charge from anions to cations, so they compare only between sites with like neighbours, and to about 0.03 electron. In our tests an imbalance of under 0.2 electron followed the gradient poorly."]}, "run_times": {"this_property": ["r²SCAN+rVV10 single point with electric field gradients (5 atoms, 288 k-points, 800 eV cutoff): 15 s on 4 vCPUs (AMD EPYC).", "r²SCAN+rVV10 single point (5 atoms, 288 k-points): 8 s on 4 vCPUs (AMD EPYC).", "Together these used 92 vCPU-seconds."]}}